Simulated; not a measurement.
{"formula": "Li3MnPdO6", "space_group": "C2", "property": "band gap", "method": {"name": "HSE06, without phonons or spin–orbit coupling", "program": "dft", "known_error": "In our tests on 44 magnetic insulators of 3d metals, HSE06 missed the measured gap, mostly an edge of absorption, by 0.7 eV on average, and was usually too wide."}, "notes": ["The least direct gap is taken within one spin.", "HSE06's band edges were sought on its k-mesh, at points where the ground state's bands lie at or near their edges, and where its own levels pointed to a narrower gap. So a place that symmetry doesn't fix is usually taken from those bands, and is only rough.", "Coordinates of k are in the reciprocal axes of the conventional cell.", "The remaining notes are on the crystal's structure and ground state.", "Without a U, r²SCAN can turn an insulating oxide or halide with moments into a metal.", "r²SCAN can give a metal moments that are too large, or that the real one lacks, and can choose the wrong order."], "caution": "Some of these results are doubtful; see the notes after them.", "values": {"band_gap_eV": 0.16, "gap_type": "indirect", "valence_top_at": "near k = (0.33, 1, −0.33)", "conduction_bottom_at": "zone-boundary point k = (0, 1, 0)", "least_direct_gap_eV": 0.27, "least_direct_gap_at": "zone-boundary point k = (0, 1, 0)"}, "structure": {"cell": {"a": 5.06, "b": 8.593, "c": 5.112, "beta": 110.66}, "sites": [["Li", "2a", 0, 0, 0], ["Li", "2a", 0, 0.3411, 0], ["Li", "2b", 0, 0.5007, 0.5], ["Mn", "2b", 0, 0.8222, 0.5], ["Pd", "2b", 0, 0.162, 0.5], ["O", "4c", 0.2152, 0.9839, 0.7232], ["O", "4c", 0.2373, 0.8239, 0.2849], ["O", "4c", 0.2466, 0.1747, 0.2749]], "relaxed_in": "r²SCAN", "starting_structure": "a calculated one from the Open Quantum Materials Database"}, "ground_state": {"method": "r²SCAN", "program": "dft", "energy_above_hull_meV_per_atom": 115, "band_gap_eV": 0.0, "magnetic_order": "ferromagnetic"}, "notes_on_the_results": {"notes": ["Both edges belong to the majority spin.", "HSE06 can hold up moments and open a false gap in a compound of a 4d or 5d metal that is really a metal, as many ruthenates and molybdates are.", "The remaining notes are on the crystal's structure and ground state.", "The ground state's Fermi level lies about 0.4 eV below a gap of about 1.8 eV, with 1 hole between them for every 11 atoms."]}, "run_times": {"this_property": ["HSE06 single point with band energies, 3 runs (11 atoms, 180 k-points, spin-polarised): from 2.0 min (bands at 5 k-points) to 2.8 min (bands at 14 k-points) on 16 vCPUs (Intel Xeon), summing to 7.2 min.", "PBEsol+U single point, 6 runs (11 atoms, 3×3×3 k-mesh, spin-polarised): 6 to 13 s each on 4 vCPUs (Intel Xeon), summing to 65 s.", "PBEsol+U search for the lowest filling of the orbitals (11 atoms, 3×3×3 k-mesh, spin-polarised, light settings): 9 s on 4 vCPUs (Intel Xeon).", "Together these used 2.0 vCPU-hours."]}}